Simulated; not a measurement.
{"formula": "Sc6Si2Te3Se", "space_group": "C2/m", "property": "orbital make-up of the electronic states", "method": {"name": "r²SCAN, with Löwdin's projections of the states", "program": "our DFT code", "known_error": "In our tests on 61 crystals, our DFT code and VASP agreed within 0.05 eV on a centre and 1 point on a share nine times in ten, but another choice of orbitals often changes a share by 10 to 60% of itself, and typically moves a centre by 0.1 eV, or by 0.3 for an early metal's d and 0.7 for a metal's p."}, "notes": ["Our DFT code projects the states on free atoms' orbitals, made orthogonal by Löwdin's method, and our own script averages over energy, so counts and shares are approximate.", "A shell's centre is the mean energy of the middle 80% of its filled states, over all its element's atoms, and its marks are the means around their 10% and 90% points. Its count includes its share of the bonds, so a formally empty shell has one too.", "Energies are from the Fermi level, and states are counted down to −17 eV. A shell may have gaps between its marks, so its centre is a mean and needn't be a level. Weight in a distant band can pull a mark far out, and the centre too.", "Densities of states are of both spins, and are converged to about 5%, except beside narrow peaks and in dips. Those at the Fermi level are averaged over about 0.1 eV, so beside a steep edge they take in its tail.", "The rest of the states lies in shells that aren't named, such as most elements' outer s, or in no orbital, as between the atoms. Most metals' empty p shells aren't projected on, so their neighbours' counts and shares take in part of that weight.", "The d shell of Sc is wide enough to take in part of the neighbours' states, so its weight in the filled states and at the Fermi level can be too high.", "These states are calculated without spin–orbit coupling, which would split Se 4p and Te 5p."], "values": {"filled_shells": {"Sc 3d": {"electrons_per_atom": 1.8, "centre_eV": -2.64, "lower_mark_eV": -6.8, "upper_mark_eV": -0.4}, "Si 3p": {"electrons_per_atom": 3.4, "centre_eV": -2.1, "lower_mark_eV": -4.1, "upper_mark_eV": -1.3}, "Te 5s": {"electrons_per_atom": 1.7, "centre_eV": -12.28, "lower_mark_eV": -12.8, "upper_mark_eV": -11.2}, "Te 5p": {"electrons_per_atom": 4.7, "centre_eV": -3.89, "lower_mark_eV": -5.4, "upper_mark_eV": -2.3}, "Se 4p": {"electrons_per_atom": 4.8, "centre_eV": -4.9, "lower_mark_eV": -5.8, "upper_mark_eV": -3.5}}, "states_at_the_fermi_level_per_eV_per_atom": 0.41, "mean_states_per_eV_per_atom_in_ranges_from_the_fermi_level": {"−1.5 to 0 eV": 0.27, "−0.3 to 0 eV": 0.32, "0 to 0.3 eV": 0.41, "0 to 1.5 eV": 0.82}, "shares_at_the_fermi_level_percent": {"Sc 3d": 86, "Te 5p": 4, "Si 3p": 3, "Se 4p": 1, "the rest": 6}, "states_at_the_fermi_level_per_eV_per_atom_of_its_element": {"Sc 3d": 0.7, "Si 3p": 0.072, "Te 5s": 0.002, "Te 5p": 0.068, "Se 4p": 0.042}}, "structure": {"cell": {"a": 17.638, "b": 3.983, "c": 8.126, "beta": 104.59}, "sites": [["Sc", "4i", 0.1645, 0, 0.6117], ["Sc", "4i", 0.1743, 0, 0.0649], ["Sc", "4i", 0.4867, 0, 0.2579], ["Si", "4i", 0.3326, 0, 0.1658], ["Te", "2a", 0, 0, 0], ["Te", "4i", 0.3368, 0, 0.6643], ["Se", "2c", 0, 0, 0.5]], "relaxed_in": "r²SCAN", "starting_structure": "a calculated one from the Alexandria database"}, "ground_state": {"method": "r²SCAN", "program": "our DFT code", "energy_above_hull_meV_per_atom": 9, "magnetic_order": "none"}, "notes_on_the_results": {"notes": ["Within 1.5 eV of the Fermi level the density of states, per eV and atom and averaged over about 0.1 eV, is highest (1.73) at the upper end of that range. Within 1.5 eV of the Fermi level it is lowest (0.12) at −0.70 eV."]}, "run_times": {"this_property": ["Our DFT code, r²SCAN single point with density of states (12 atoms, 405 k-points, 2,601-point k-mesh for the density of states): 88 s on 16 vCPUs (AMD EPYC)."]}}